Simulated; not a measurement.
{"material": "amorphous SiO₂/largely crystalline HfO₂ with an oxide layer of In, at 3.6×10¹⁴ cations/cm²", "family": "thinner and thicker dipole layers between amorphous silica and largely crystalline hafnia", "design": {"dopant": "In", "codopant": null, "share": 50, "cations": 4}, "added_cations_1e14_per_cm2": {"In": 3.63}, "method": "Learned potentials made this structure. NEP89 quenched the two films, and PET-MAD relaxed them, and then, with every mass set to 25 u, melted the middle of the stack at 5000 K, held it at 3200 K for 4.5 ps, cooled it to 1400 K in 9 ps and then to 100 K, and relaxed it. r²SCAN at 500 eV (PAW, Γ point, dipole correction) then relaxed it for up to 12 steps, towards 0.12 eV/Å. Atoms tagged 0 stayed where the potentials put them, and those tagged 2 moved as one body. The undoped stacks' and crystalline oxides' values were calculated beforehand in the DFT code, with the same PAW files. A threshold shift is the vacuum step of a blank, which is the same stack with a layer of HfO₂, less this stack's. The blank's layer has as many cations as this one. What HSE06 adds to the blank is taken from a blank with eight. No cell was tested for whether bonds still join the silica to the hafnia.", "check_against_measurements": "At this dose the method failed its check. With La, Al and Y, mean shifts from the blank were 0.165 V off, where predicting no shift gives 0.166, though the three came out in the measured order. From the stack with no layer, which wasn't the check's zero, they were 0.05 V off. The measured values were interpolated or scaled from other doses, and the other elements and quantities are unchecked at this one. No measured shift was compared for In.", "limits": "There is no silicon channel, gate metal or fixed charge, and the layer was put at the interface by hand. The potentials have no explicit long-range electrostatics. PET-MAD's energies favour large dipoles more than r²SCAN's do, so it probably exaggerates differences between layers. The slab's free faces can set its gap. The melt's height is fixed by an assumed volume for each oxide, which the added thickness mostly repeats.", "note": "This is one small glass. Its step scatters from glass to glass by 0.6 to 1.2 V, depending on the layer, so only the mean of many is a prediction. A state's shares are as the DFT code divides it among the atoms, and another division would give other shares.", "zero_of_the_shifts": "The blank only adds HfO₂ to HfO₂, which should shift nothing, yet its vacuum step lies 0.21 ± 0.05 V from that of the stack with no layer, for an unknown cause. So the zero of these shifts is unsure by about that much, and those from the blank were mostly more negative than the measured ones. This layer's mean shift is negative from the blank and positive from the stack with no layer, so the calculation doesn't show which way it moves a threshold.", "threshold_shift_of_all_cells_V": {"mean": -0.152, "standard_error": 0.062, "cells": 127, "mean_from_the_stack_with_no_layer": 0.06}, "r2SCAN": {"vacuum_step_hafnia_less_silica_eV": -1.52, "slab_gap_eV": 3.457, "highest_filled_state_shares": {"O": 0.96, "Si": 0.01, "Hf": 0.03, "In": 0.01}, "lowest_empty_state_shares": {"O": 0.51, "Si": 0.05, "Hf": 0.04, "In": 0.39}, "threshold_shift_V": 0.207, "largest_force_left_eV_per_angstrom": 0.091, "dopants": {"In": {"effective_coordination_number": 4.22, "oxygen_bond_angstrom": 2.093, "share_of_its_oxygens_on_Si": 0.67, "share_of_its_oxygens_on_Hf": 0.47}}, "Si_O_Si_bridges": 38, "oxygens_on_one_Si": 20, "O_O_bonds": 0}, "structure_from_the_learned_potentials": {"cell_angstrom": [10.5, 10.5, 27.0], "elements": "O Si O Si O O O Si Si Si Si O O O O O O O Si O O O O O O O O Si Si O O O Si Si Si Si O O O O O Si O Si Si O O Si O O O Si Si Si O O Si O O O O O O O O O O Si Si O O Si O O O O Hf O Hf O Hf O O O O O O O Hf O O O O Hf O Hf Hf Hf Hf Hf O O O O O O O O Hf Hf O O O O O O O O Hf Hf O O Hf O Hf O O Hf O Hf O Hf O O Hf O Hf O Hf Hf O Hf O O O O In In O In O In O O", "tags": "1110001101110111100011001101110100101100111100011110000000010000010000011221121111111212211212212211222212111121112221121222222221121121221211221111111111", "positions_angstrom": [[1.575, 4.129, 15.237], [1.944, 9.048, 13.403], [6.054, 2.658, 9.186], [8.991, 2.382, 6.123], [5.299, 9.043, 7.022], [9.316, 6.219, 5.037], [1.203, 6.052, 11.169], [7.132, 7.741, 12.634], [4.609, 7.704, 7.605], [0.712, 0.798, 14.887], [4.866, 3.122, 10.186], [3.556, 2.094, 10.187], [9.418, 9.768, 7.385], [5.344, 9.641, 15.829], [6.918, 5.722, 9.547], [4.863, 6.268, 11.54], [4.264, 4.635, 9.658], [3.86, 3.095, 7.911], [1.38, 1.75, 6.482], [6.755, 5.609, 5.03], [9.757, 5.701, 14.073], [4.812, 7.534, 9.219], [10.026, 8.776, 5.036], [5.055, 3.831, 5.771], [5.467, 3.265, 11.652], [8.307, 1.489, 9.939], [8.08, 2.36, 7.477], [5.83, 6.761, 10.258], [0.534, 4.859, 10.314], [1.854, 0.07, 10.08], [10.437, 7.407, 7.235], [8.566, 8.413, 12.948], [5.292, 5.45, 5.703], [2.692, 6.386, 6.054], [2.767, 1.043, 9.2], [8.342, 5.941, 8.663], [4.274, 4.186, 15.885], [9.665, 5.388, 9.499], [0.071, 2.704, 6.396], [8.96, 0.892, 5.419], [1.705, 4.293, 9.298], [5.968, 8.34, 15.089], [5.893, 8.458, 13.468], [0.698, 9.656, 10.73], [9.948, 10.167, 5.887], [8.339, 5.241, 7.222], [8.464, 3.611, 5.204], [7.301, 1.708, 8.748], [0.067, 3.739, 11.472], [10.222, 0.042, 11.612], [2.467, 5.633, 17.235], [4.161, 2.634, 6.389], [5.199, 0.071, 7.537], [8.218, 5.172, 5.603], [0.951, 0.298, 5.884], [2.693, 2.35, 5.717], [10.4, 7.28, 5.604], [2.547, 5.174, 7.147], [3.906, 0.121, 8.516], [10.445, 8.73, 9.6], [8.208, 7.57, 8.504], [5.4, 6.366, 7.07], [3.919, 6.022, 5.02], [6.625, 0.3, 8.245], [1.715, 1.569, 8.046], [3.171, 10.009, 13.745], [4.995, 1.237, 6.411], [9.597, 8.398, 8.235], [3.162, 4.442, 8.475], [3.12, 7.67, 6.948], [1.366, 6.71, 5.203], [3.181, 3.882, 14.754], [7.574, 8.029, 15.402], [1.774, 9.718, 21.976], [1.775, 6.22, 21.98], [0.645, 9.76, 14.183], [10.362, 3.841, 13.803], [1.772, 2.718, 21.976], [2.139, 1.136, 18.031], [0.7, 1.931, 13.801], [9.407, 0.66, 17.843], [9.346, 3.714, 15.646], [5.175, 6.209, 18.335], [2.547, 3.177, 17.944], [8.508, 9.438, 17.748], [4.179, 4.47, 19.966], [0.148, 6.075, 18.202], [9.429, 4.476, 19.965], [2.925, 7.969, 21.552], [5.174, 7.165, 15.852], [7.124, 6.212, 13.278], [9.432, 7.968, 19.967], [3.459, 2.392, 14.234], [2.922, 0.968, 21.549], [6.7, 0.971, 20.163], [8.101, 5.578, 15.132], [0.339, 9.718, 20.446], [5.59, 6.22, 20.451], [0.908, 4.31, 17.325], [5.917, 1.065, 17.532], [9.426, 0.975, 19.964], [1.454, 4.47, 20.162], [9.465, 9.722, 21.914], [9.463, 2.723, 21.916], [8.1, 6.08, 17.056], [9.467, 6.22, 21.922], [9.878, 0.662, 15.804], [10.242, 7.952, 16.085], [8.992, 9.276, 14.656], [7.766, 2.19, 15.078], [6.704, 4.471, 20.16], [5.441, 2.842, 18.326], [7.824, 1.724, 17.152], [6.848, 4.047, 14.681], [4.175, 0.97, 19.966], [7.026, 6.22, 21.979], [4.216, 9.721, 21.924], [8.724, 2.749, 13.259], [3.978, 0.718, 15.142], [8.171, 0.97, 21.548], [1.598, 8.75, 11.84], [4.216, 6.218, 21.92], [8.175, 7.969, 21.55], [1.459, 7.969, 20.16], [2.922, 4.468, 21.55], [7.023, 2.722, 21.977], [6.706, 7.968, 20.162], [5.586, 2.721, 20.45], [7.025, 9.719, 21.977], [9.184, 7.509, 17.75], [3.54, 4.915, 13.522], [5.587, 9.719, 20.451], [2.89, 8.599, 17.184], [0.668, 10.173, 18.289], [0.336, 2.72, 20.447], [5.663, 9.698, 18.389], [8.173, 4.47, 21.55], [1.45, 0.969, 20.16], [4.21, 4.492, 17.811], [0.338, 6.221, 20.45], [3.918, 0.862, 17.19], [4.675, 8.089, 17.641], [4.181, 7.976, 19.969], [4.213, 2.72, 21.918], [0.279, 2.426, 18.172], [6.802, 7.807, 11.059], [2.859, 6.403, 12.206], [5.654, 4.704, 13.024], [5.81, 1.648, 15.571], [1.728, 7.323, 16.16], [7.851, 0.304, 14.357], [9.439, 1.889, 11.497], [1.931, 0.876, 15.939], [2.18, 7.533, 14.005]]}, "structure_after_r2SCAN": {"cell_angstrom": [10.5, 10.5, 27.0], "elements": "O Si O Si O O O Si Si Si Si O O O O O O O Si O O O O O O O O Si Si O O O Si Si Si Si O O O O O Si O Si Si O O Si O O O Si Si Si O O Si O O O O O O O O O O Si Si O O Si O O O O Hf O Hf O Hf O O O O O O O Hf O O O O Hf O Hf Hf Hf Hf Hf O O O O O O O O Hf Hf O O O O O O O O Hf Hf O O Hf O Hf O O Hf O Hf O Hf O O Hf O Hf O Hf Hf O Hf O O O O In In O In O In O O", "tags": "1110001101110111100011001101110100101100111100011110000000010000010000011221121111111212211212212211222212111121112221121222222221121121221211221111111111", "positions_angstrom": [[1.585, 4.145, 14.87], [1.999, 9.084, 13.26], [6.064, 2.66, 9.17], [8.991, 2.382, 6.123], [5.299, 9.043, 7.022], [9.316, 6.219, 5.037], [1.155, 6.018, 11.182], [7.173, 7.846, 12.372], [4.609, 7.704, 7.605], [0.713, 0.94, 14.561], [4.887, 3.134, 10.176], [3.575, 2.107, 10.184], [9.418, 9.768, 7.385], [5.374, 9.769, 15.524], [6.908, 5.699, 9.508], [4.9, 6.361, 11.467], [4.268, 4.647, 9.65], [3.86, 3.095, 7.911], [1.38, 1.75, 6.482], [6.755, 5.609, 5.03], [9.773, 5.857, 13.787], [4.748, 7.531, 9.2], [10.026, 8.776, 5.036], [5.055, 3.831, 5.771], [5.514, 3.307, 11.629], [8.324, 1.498, 9.946], [8.08, 2.36, 7.477], [5.837, 6.78, 10.165], [0.529, 4.868, 10.242], [1.828, 0.133, 10.085], [10.437, 7.407, 7.235], [8.639, 8.45, 12.635], [5.292, 5.45, 5.703], [2.692, 6.386, 6.054], [2.779, 1.064, 9.196], [8.342, 5.941, 8.663], [4.274, 4.204, 15.53], [9.67, 5.412, 9.463], [0.071, 2.704, 6.396], [8.96, 0.892, 5.419], [1.711, 4.302, 9.269], [6.006, 8.494, 14.761], [5.969, 8.653, 13.151], [0.706, 9.648, 10.671], [9.948, 10.167, 5.887], [8.339, 5.241, 7.222], [8.464, 3.611, 5.204], [7.313, 1.701, 8.753], [0.062, 3.717, 11.331], [10.182, -0.053, 11.583], [2.372, 5.655, 16.865], [4.161, 2.634, 6.389], [5.199, 0.071, 7.537], [8.218, 5.172, 5.603], [0.951, 0.298, 5.884], [2.693, 2.35, 5.717], [10.4, 7.28, 5.604], [2.547, 5.174, 7.147], [3.906, 0.121, 8.516], [10.491, 8.7, 9.558], [8.208, 7.57, 8.504], [5.4, 6.366, 7.07], [3.919, 6.022, 5.02], [6.625, 0.3, 8.245], [1.715, 1.569, 8.046], [3.245, 10.036, 13.49], [4.995, 1.237, 6.411], [9.597, 8.398, 8.235], [3.162, 4.442, 8.475], [3.12, 7.67, 6.948], [1.366, 6.71, 5.203], [3.168, 3.922, 14.408], [7.612, 8.226, 15.094], [1.699, 9.824, 21.595], [1.7, 6.327, 21.6], [0.711, 9.858, 13.975], [10.435, 4.05, 13.486], [1.698, 2.824, 21.596], [2.169, 1.236, 17.69], [0.62, 2.0, 13.406], [9.395, 0.802, 17.487], [9.55, 3.987, 15.534], [5.072, 6.298, 17.95], [2.477, 3.224, 17.571], [8.39, 9.639, 17.442], [4.104, 4.577, 19.586], [0.077, 6.234, 17.79], [9.354, 4.582, 19.585], [2.85, 8.075, 21.171], [5.216, 7.282, 15.464], [7.133, 6.344, 13.073], [9.358, 8.074, 19.586], [3.44, 2.452, 13.835], [2.847, 1.075, 21.168], [6.625, 1.077, 19.783], [8.139, 5.777, 14.9], [0.264, 9.825, 20.066], [5.515, 6.326, 20.07], [0.717, 4.364, 16.923], [5.922, 1.15, 17.196], [9.351, 1.081, 19.583], [1.379, 4.577, 19.781], [9.391, 9.829, 21.534], [9.389, 2.829, 21.536], [7.967, 6.301, 16.81], [9.392, 6.326, 21.542], [9.859, 0.861, 15.458], [10.155, 8.115, 15.759], [9.036, 9.424, 14.26], [7.777, 2.309, 14.816], [6.629, 4.578, 19.78], [5.379, 2.925, 17.963], [7.81, 1.896, 16.854], [6.922, 4.216, 14.554], [4.101, 1.076, 19.586], [6.952, 6.326, 21.599], [4.142, 9.827, 21.544], [8.734, 3.002, 13.107], [4.003, 0.838, 14.799], [8.096, 1.077, 21.168], [1.659, 8.714, 11.705], [4.142, 6.324, 21.539], [8.101, 8.076, 21.17], [1.384, 8.076, 19.78], [2.847, 4.574, 21.17], [6.948, 2.828, 21.597], [6.632, 8.075, 19.782], [5.511, 2.828, 20.07], [6.95, 9.825, 21.596], [9.085, 7.72, 17.424], [3.518, 4.992, 13.23], [5.512, 9.825, 20.071], [2.874, 8.702, 16.828], [0.619, 10.268, 17.911], [0.262, 2.827, 20.067], [5.598, 9.794, 18.037], [8.099, 4.577, 21.169], [1.376, 1.076, 19.779], [4.102, 4.568, 17.445], [0.264, 6.327, 20.07], [3.93, 0.961, 16.828], [4.655, 8.18, 17.255], [4.106, 8.082, 19.589], [4.138, 2.826, 21.538], [0.198, 2.542, 17.847], [6.83, 7.89, 10.813], [2.878, 6.549, 12.018], [5.655, 4.821, 12.931], [5.846, 1.74, 15.209], [1.596, 7.388, 15.996], [7.925, 0.48, 13.925], [9.462, 1.828, 11.535], [1.927, 1.058, 15.6], [2.203, 7.593, 13.882]]}, "run_times": ["melt and quench of 2 cells with the learned potential PET-MAD, 64 runs (154 atoms): 1,990 to 5,156 s each on 4 vCPUs (AMD EPYC, Intel Xeon).", "r²SCAN relaxation, 127 runs (154 atoms): 94 to 569 s each on 16 vCPUs (AMD EPYC, Intel Xeon).", "HSE06 single point, 4 runs (154 atoms): 332 to 412 s each on 16 vCPUs (AMD EPYC)."]}